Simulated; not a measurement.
{"formula": "Rb4Ce3DyS8", "space_group": "R-3m", "property": "refractive index and optical absorption", "method": {"name": "r²SCAN+rVV10 by independent particles, moved to HSE06's gap, without excitons, local fields, phonons or spin–orbit coupling", "program": "our DFT code", "known_error": "We have no test on magnets or with 4f electrons held in the core, and in our tests on 54 other crystals with direct gaps over 1.2 eV, it missed the refractive index measured below the gap by 3% on average."}, "notes": ["Spin–orbit coupling, which is left out, splits a partly filled f shell, and may change the gap and this spectrum markedly.", "The onsets share the error of HSE06's gap. We have no test on such magnets, and in our tests on 44 magnetic insulators of 3d metals HSE06 missed the measured gap by 0.7 eV on average.", "The remaining notes are on the crystal's structure and ground state.", "Dy is calculated as trivalent, with its 4f electrons held in the core, so their moment and levels are left out. Its PAW file is pslibrary's, regenerated with an added f projector that was set by agreement with VASP.", "r²SCAN leaves the 4f electron of trivalent Ce at the Fermi level, which can make an insulator a metal. A partly filled 4f shell has several states in r²SCAN, and a calculation can end in one that is up to 0.1 eV per atom above the lowest.", "Beside the open 4f shell of trivalent Ce, Eu or Yb, the gap in r²SCAN+rVV10 usually opens at the 4f levels, and was 4 to 8 times too narrow in our tests on five oxides.", "r²SCAN+rVV10 can choose the wrong magnetic order, or give one to a crystal that really has none."], "caution": "Some of these results are doubtful; see the notes after them.", "structure": {"cell": {"a": 8.382, "c": 22.824}, "sites": [["Rb", "3a", 0, 0, 0], ["Rb", "9e", 0.5, 0, 0], ["Ce", "9d", 0.5, 0, 0.5], ["Dy", "3b", 0, 0, 0.5], ["S", "6c", 0, 0, 0.2334], ["S", "18h", 0.1618, 0.8382, 0.5657]], "relaxed_in": "r²SCAN+rVV10", "starting_structure": "a calculated one from the Alexandria database"}, "values": {"refractive_index_at_long_wavelengths": 2.0, "electronic_permittivity": 3.99, "refractive_index_at_589_nm": 2.05, "refractive_index_at_589_nm_by_polarisation": {"across c": 2.09, "along c": 1.98}, "birefringence_at_long_wavelengths": 0.087, "birefringence_at_589_nm": 0.102, "abbe_number": 24, "onset_of_direct_absorption_at_1_per_μm_eV": 3.06, "onset_above_band_gap_eV": 0.13, "onset_of_direct_absorption_at_10_per_μm_eV": 5.39, "direct_absorption_at_589_nm_per_μm": 0, "efficiency_of_an_ideal_solar_cell_0.5_μm_thick_by_direct_absorption_percent": 3.6}, "ground_state": {"method": "r²SCAN+rVV10", "program": "our DFT code", "energy_above_hull_meV_per_atom": 5, "magnetic_order_without_the_4f_moments_of_Dy": "ferrimagnetic", "kind_of_order_is_decided_in_this_method": false}, "notes_on_the_results": {"notes": ["Every transition is moved up by 2.16 eV, which makes the least direct gap 2.93 eV, as in HSE06. That is also its band gap. The calculated cell is nearly 4 copies of a smaller one, whose bands it folds together, so the least direct gap here may be an indirect gap of that smaller cell.", "The transition across r²SCAN+rVV10's least direct gap, at Γ in this cell's folded zone, is weak: its Kane energy 2|p|²/m is 0.02 eV, as a mean over polarisations (0.02 across c and 0.00 along c). The first transition at that point whose mean Kane energy is 1 eV or more lies 2.33 eV higher.", "Some polarisation reaches 1 per μm at 3.04 eV, and at 3.57 eV all of them do, a spread of 0.53 eV. By axis, it is first reached at 3.05 eV across c and 3.19 eV along c.", "Up to 10 eV, the mean ε₂, smoothed by 0.1 eV, has peaks of 0.26 at 3.2 eV, 5.4 at 6.2 eV and 7.1 at 8.9 eV.", "Sunlight (AM1.5G) offers 2.3 mA/cm² above the band gap of 2.93 eV, of which a film 500 nm thick on a mirror, with no reflection at its front, absorbs 1.5. With only the radiative loss of a perfect absorber with that gap, a film's efficiency would be 3.6%. That is as uncertain as the absorption near the edge.", "The shift exceeds the gap that it corrects, so the strength of the absorption near the edge is uncertain. Where that absorption is strong, the index is uncertain too, even at long wavelengths. In a magnet one shift for all transitions is crude, and those within an ion's own shell, which colour many such crystals, are missing. The 4f electrons of Dy are held in the core, so every transition from or to them is missing, and the real crystal can absorb light below these onsets. r²SCAN+rVV10 misplaces the f levels of Ce, so the transitions from or to them are unreliable.", "The order of its spins splits polarisations that the given structure makes alike, so the spread of the onsets is unsure, and the birefringence may owe something to that order.", "The remaining notes are on the crystal's structure and ground state.", "The magnetic order is undecided, since the states that were compared may fill their orbitals differently."]}, "run_times": {"this_property": ["Our DFT code, HSE06 single point with band energies, with its SCF unconverged (16 atoms, 16 k-points, bands at 3 k-points, spin-polarised): 74 s on 16 vCPUs (Intel Xeon).", "Our DFT code, HSE06 single point with band energies (16 atoms, 16 k-points, bands at 3 k-points, spin-polarised): 13 min on 16 vCPUs (Intel Xeon).", "Our DFT code, r²SCAN+rVV10 single point with independent-particle optics, 2 runs (16 atoms, 108 k-points, spin-polarised): 11 min (1 k-point for the optics, 67 empty bands) and 60 min (123 empty bands, k·p interpolation between the k-points) on 16 vCPUs (Intel Xeon).", "Together these used 23 vCPU-hours."]}}